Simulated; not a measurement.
{"formula": "La4InTe2Se", "space_group": "P2/m", "property": "Bader charges", "method": {"name": "r²SCAN+rVV10, with Bader's analysis of the density", "program": "our DFT code", "known_error": "In our tests on over 100 crystals, our DFT code's and VASP's mean charges of an element differed by 0.01 e in the median, and by about 0.3 e at most, in perchlorates, where our DFT code's match a calculation with all the electrons."}, "notes": ["Sites are numbered by element in the order of the structure's list, and are given only where an element's atoms differ by 0.05 e or more.", "A Bader charge is not an oxidation state: in a salt it's usually smaller, and in an alloy it also counts how the atoms share the space.", "Our own script averages the atoms' charges, and gives any maximum of the density on a bond between two like atoms of a non-metal or metalloid to those atoms.", "Electrons between the atoms, as in an electride, count as an atom's unless the density has a maximum there.", "The values leave out spin–orbit coupling."], "structure": {"cell": {"a": 7.839, "b": 4.467, "c": 7.932, "beta": 108.86}, "sites": [["La", "2m", 0.258, 0, 0.766], ["La", "2n", 0.2511, 0.5, 0.2411], ["In", "1a", 0, 0, 0], ["Te", "1f", 0, 0.5, 0.5], ["Te", "1g", 0.5, 0, 0.5], ["Se", "1e", 0.5, 0.5, 0]], "relaxed_in": "r²SCAN+rVV10", "starting_structure": "a calculated one from the Alexandria database"}, "values": {"mean_charges_e": {"La": 1.5, "In": -1.72, "Te": -1.39, "Se": -1.48}, "charges_of_unlike_sites_e": {"La1": 1.53, "La2": 1.46}, "mean_basin_volumes_Å3": {"La": 25.0, "In": 42.2, "Te": 42.6, "Se": 35.3}}, "ground_state": {"method": "r²SCAN+rVV10", "program": "our DFT code", "energy_above_hull_meV_per_atom": 41, "magnetic_order": "none"}, "run_times": {"this_property": ["Our DFT code, r²SCAN+rVV10 single point with Bader charges (8 atoms, 336 k-points): 17 s on 16 vCPUs (AMD EPYC)."]}}